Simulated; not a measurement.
{"formula": "RhIrPd", "space_group": "Pmmn", "property": "relaxed structure and formation energy", "method": {"name": "r²SCAN", "program": "dft", "known_error": "On alloys and other crystals with few anions or none in our tests, it missed measured formation enthalpies by 0.05 eV per atom and volumes by 1.5% on average. Its competing phases and elements may have used any of our builds. Put on one zero, their energies agreed within 0.13 meV per atom in nine of ten, but about one magnetic run in fifty ended in another state."}, "notes": ["A learned potential took the relaxation's first steps, and DFT finished it. No distortion of lower symmetry was looked for, except any that an order of spins or orbitals brings, so the crystal may be unstable against one.", "The values with spin–orbit coupling rest on a further run, with no atom moved. All the others leave it out.", "The hull is built from a list of measured and predicted phases of these elements, in the same method. Most of those were relaxed by a learned potential and then loosely by DFT, which in a few left the potential's cell as it was.", "In our tests the cohesive energies of 22 transition metals missed by 0.4 eV per atom on average, and a compound carries its elements' errors in proportion.", "The states at the Fermi level are averaged over about 0.1 eV.", "The formation energy is relative to fcc Rh, fcc Ir and fcc Pd (ferromagnetic in r²SCAN, unlike the real metal; the moments lower that metal by about 10 meV per Pd atom).", "Our list of phases has no other structure of this formula, so none was compared."], "values": {"formation_energy_eV_per_atom": 0.034, "energy_above_hull_meV_per_atom": 52, "cohesive_energy_eV_per_atom": 5.52, "band_gap_eV": 0.0, "states_at_fermi_level_per_eV_per_atom": 1.42, "unenhanced_sommerfeld_coefficient_mJ_per_K2_per_mol_of_atoms": 3.35, "density_g_per_cm3": 15.6, "volume_Å3_per_atom": 14.25, "magnetic_order": "none", "formation_energy_with_spin_orbit_eV_per_atom": 0.027, "band_gap_with_spin_orbit_eV": 0.0, "states_at_fermi_level_with_spin_orbit_per_eV_per_atom": 1.4, "dimensions_of_bonding": 3, "is_polar": false, "nearest_neighbours_Å": {"Rh–Ir": 2.65, "Pd–Pd": 2.72}, "neighbours": {"Rh": "5 Ir (1 at 2.65 and 4 at 2.71 Å), 2 Rh at 2.72 Å and 5 Pd (4 at 2.74 and 1 at 2.80 Å) [cuboctahedron]", "Ir": "5 Rh (1 at 2.65 and 4 at 2.71 Å), 6 Ir (4 at 2.69 and 2 at 2.72 Å) and 1 Pd at 2.74 Å [cuboctahedron]", "Pd": "6 Pd (2 at 2.72 and 4 at 2.74 Å), 1 Ir at 2.74 Å and 5 Rh (4 at 2.74 and 1 at 2.80 Å) [cuboctahedron]"}, "lowest_mixture_of_other_formulas": [{"formula": "Rh4Ir5", "space_group": "I4/mmm", "share_of_atoms": 0.5, "formation_energy_eV_per_atom": -0.028, "structure_is_from": "OQMD"}, {"formula": "Pd", "share_of_atoms": 0.333}, {"formula": "Rh2Ir", "space_group": "Immm", "share_of_atoms": 0.167, "formation_energy_eV_per_atom": -0.025, "structure_is_from": "Alexandria"}], "energy_above_that_mixture_meV_per_atom": 52}, "structure": {"origin_choice": 2, "cell": {"a": 2.718, "b": 3.84, "c": 8.191}, "sites": [["Rh", "2a", 0.25, 0.25, 0.2433], ["Ir", "2a", 0.25, 0.25, 0.9198], ["Pd", "2a", 0.25, 0.25, 0.5857]], "relaxed_in": "r²SCAN", "before_relaxation": {"source": "a calculated one from the Alexandria database", "space_group": "Pmmn", "origin_choice": 2, "cell": {"a": 2.746, "b": 3.873, "c": 8.264}, "sites": [["Rh", "2a", 0.25, 0.25, 0.2431], ["Ir", "2a", 0.25, 0.25, 0.9202], ["Pd", "2a", 0.25, 0.25, 0.5857]]}}, "notes_on_the_results": {"notes": ["No lower state came from starting with parallel or opposed spins."]}, "run_times": {"relaxation_and_ground_state": ["The learned potential PET-MAD, first guess at the structure, which DFT may not use (6 atoms): 10 s on 4 vCPUs (Intel Xeon).", "r²SCAN single point, 18 runs: from 9 s (6 atoms, 378 k-points, light settings) to 35 s (12 atoms, 220 k-points, spin-polarised, light settings) on 4 vCPUs, summing to 5.2 min.", "r²SCAN single point, 3 runs (12 atoms, spin-polarised, light settings): from 11 s (210 k-points) to 39 s (240 k-points) on 16 vCPUs, summing to 62 s.", "r²SCAN relaxation (6 atoms, 420 k-points, 5 steps): 38 s on 4 vCPUs (Intel Xeon).", "r²SCAN relaxation (6 atoms, 1,050 k-points, 3 steps): 7 s on 16 vCPUs (AMD EPYC).", "r²SCAN single point with band energies (6 atoms, 480 k-points, bands at 422 k-points): 9 s on 16 vCPUs (AMD EPYC).", "r²SCAN single point with density of states (6 atoms, 216 k-points, 1,728-point k-mesh for the density of states): 18 s on 4 vCPUs (Intel Xeon).", "r²SCAN+SOC single point with density of states (6 atoms, 216 k-points, 1,728-point k-mesh for the density of states): 15 s on 16 vCPUs (AMD EPYC).", "Together these used 50 vCPU-minutes."]}}